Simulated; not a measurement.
{"formula": "Cs3CuMn2Cl9", "space_group": "C2/m", "property": "band gap", "method": {"name": "HSE06, without phonons or spin–orbit coupling", "program": "dft", "known_error": "In our tests on 44 magnetic insulators of 3d metals, HSE06 missed the measured gap, mostly an edge of absorption, by 0.7 eV on average, and was usually too wide."}, "notes": ["Whether the gap is direct is judged in the zone of the magnetic cell, which is twice as large as the crystal's primitive cell and folds its bands.", "HSE06 can hold up moments and open a false gap in a compound that is really a metal, as many with one d electron or a mixed valence are.", "The remaining notes are on the crystal's structure and ground state.", "r²SCAN binds monovalent Cu in halides too weakly against divalent Cu and the metal, by 0.3 to 0.5 eV for each Cu atom in our tests against measurement. So it makes the real CuCl, CuBr and CuI unstable, and halides with less Cu too stable.", "r²SCAN+U+rVV10 can choose the wrong magnetic order, or give one to a crystal that really has none."], "caution": "The crystal's structure or ground state is in some doubt; see the notes after the results.", "structure": {"cell": {"a": 12.5, "b": 7.022, "c": 8.732, "beta": 92.18}, "sites": [["Cs", "2a", 0, 0, 0], ["Cs", "4i", 0.3304, 0, 0.666], ["Cu", "2c", 0, 0, 0.5], ["Mn", "4i", 0.3364, 0, 0.1711], ["Cl", "2b", 0, 0.5, 0], ["Cl", "4e", 0.25, 0.25, 0], ["Cl", "4i", 0.1811, 0, 0.3293], ["Cl", "8j", 0.0747, 0.2384, 0.6611]], "relaxed_in": "r²SCAN+U+rVV10 (U = 1.7 eV on Mn)", "starting_structure": "a calculated one from the Alexandria database"}, "values": {"band_gap_eV": 1.55, "gap_type": "direct", "least_direct_gap_eV": 1.55, "sizes_of_the_largest_moments_within_atomic_spheres_μB": {"Mn": 4.4, "Cu": 0.62}}, "ground_state": {"method": "r²SCAN+U+rVV10", "program": "dft", "energy_above_hull_meV_per_atom": 15, "band_gap_eV": 0.47, "magnetic_order": "antiferromagnetic"}, "notes_on_the_results": {"notes": ["The remaining notes are on the crystal's structure and ground state.", "The crystal's relaxation began in space group P-3m1 with 15 atoms in the primitive cell, and didn't keep that symmetry.", "Against the structure on which the magnetic orders were first compared, the lowest one's relaxation strains the crystal by up to 3.1% and shifts atoms by up to 0.21 Å."]}, "run_times": {"this_property": ["HSE06 single point with band energies (30 atoms, 12 k-points, bands at 6 k-points, spin-polarised): 1.9 min on 32 vCPUs (Intel Xeon)."]}}